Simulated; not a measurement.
{"formula": "Rb3P6N11", "space_group": "P4_132", "property": "band gap under pressure", "method": {"name": "r²SCAN, from cells of slightly less and more volume with the shape and atoms relaxed, at 0 K", "program": "dft", "known_error": "In our tests of r²SCAN on nine mostly stiff crystals without moments, the gap's dE/d ln V was on average 1.0 eV from the measured one and its dE/dP 7 meV per GPa, though a soft crystal's error per GPa can be many times that."}, "notes": ["The remaining notes are on the crystal's structure and ground state.", "The gap in r²SCAN is typically 20 to 30% too narrow, by our tests."], "structure": {"cell": {"a": 10.525}, "sites": [["Rb", "4a", 0.375, 0.375, 0.375], ["Rb", "8c", 0.7619, 0.7619, 0.7619], ["P", "24e", 0.0405, 0.8206, 0.5475], ["N", "8c", 0.1994, 0.1994, 0.1994], ["N", "12d", 0.125, 0.1914, 0.4414], ["N", "24e", 0.0109, 0.3466, 0.2767]], "relaxed_in": "r²SCAN", "starting_structure": "a calculated one from the Materials Project"}, "values": {"gap_slope_with_pressure_meV_per_GPa": 92.7, "gap_slope_with_log_volume_eV": -6.45, "least_direct_gap_slope_with_log_volume_eV": -6.45, "hydrostatic_bulk_modulus_GPa": 69.5}, "ground_state": {"method": "r²SCAN", "program": "dft", "energy_above_hull_meV_per_atom": 0, "band_gap_eV": 4.5, "magnetic_order": "none"}, "notes_on_the_results": {"notes": ["With 2% less and more volume (steps of 0.02 in ln V), and the shape and atoms relaxed, the pressure changes by +1.47 and −1.31 GPa, which is a bulk modulus of 69.5 GPa.", "The r²SCAN gap changes by +128 meV when squeezed and by −130 meV when stretched, so dE/d ln V is −6.45 eV and dE/dP is 92.7 meV per GPa.", "The gap stays direct, so the least direct gap has nearly the same slope."]}, "run_times": {"this_property": ["r²SCAN relaxation in a fixed cell, 3 runs (80 atoms, 32 k-points): from 33 s (2 steps) to 66 s (5 steps) on 16 vCPUs (AMD EPYC), summing to 2.7 min.", "r²SCAN single point with band energies, 3 runs (80 atoms, 3×3×3 k-mesh, bands at 20 k-points): 42 to 53 s each on 16 vCPUs (AMD EPYC), summing to 2.4 min.", "Together these used 82 vCPU-minutes."]}}